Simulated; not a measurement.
{"title": "The resistivity that dilute Sb adds to Al", "method": "Plane-wave PAW DFT in our DFT code, at 570 eV with a Fermi–Dirac smearing of 0.1 eV. In a small cell of 64 sites, r²SCAN relaxed each defect from one or more shaken starts with no symmetry, and the lowest end was searched for lower electronic and magnetic states in each functional but LAK, which is run without spin, and only where r²SCAN finds no moment. A moment that gains under 0.01 eV is dropped. That form, and up to two within 0.2 eV of it, were then relaxed with their symmetry held in a large cell of 216 sites at the crystal's own lattice, which chose between them. The resistivity is that of a lone defect in the infinite metal, to all orders in the large cell's self-consistent potential (on 4×4×4 k-points), and is averaged over its equivalent sites and orientations. One at.% is one defect for each 100 of the crystal's atoms. PBEsol, RPBE and LAK take the same structure, scaled to their own volume of the crystal. It's the cold, dilute limit, with no phonons, clusters or Kondo effect, and with no spin–orbit coupling unless that is named.", "our tests": "In our r²SCAN tests on about ten symmetric defects in six good metals, a denser mesh or a smearing of 0.04 eV changed the resistivity by at most 2%, and a cell of half the size by at most 4% (or 5% for one very weak scatterer). On 28 impurities' places, about twice as many fresh starts of the same kinds found nothing lower by more than about 0.01 eV, but other kinds of start often did. The functionals' spread is no bound on the error. Where H, B, C, N, O, F, P, S, Cl or Ar stands for a host atom, it was also searched from farther off that site. That found a lower form or pair at about one site in five, as their records say. Other guests had that search only in a few roomy hosts. About 600 of the searched sites also had a wider search in VASP, which led to a still lower form or pair at about 4% of them, so some of the rest probably have one too.", "lab check": "This method passed its lab check on elemental metals. The main method differed from the measured residual resistivities of 67 solutes and vacancies, in 12 elemental metals, by 30% on average, where our limit for passing is 35%. The 6 vacancies were off by a factor of 1.6 on average (5 too high), and the 12 solutes in cobalt by a factor of 1.6 on average (11 too low). The worst was a magnetic solute, too low by a factor of 4.9 in r²SCAN, but within a quarter in three other functionals. The main method differed from 6 less certain values, among them Ru's only two, by a factor of 2.3 on average. We found no measurement for Rh, Ir or a compound.", "host": {"formula": "Al", "structure": "fcc", "space group": "Fm-3m (225)", "a, b and c in r²SCAN, Å": [3.995, 3.995, 3.995]}, "defects": [{"defect": "Sb on the Al site", "the added resistivity in the dilute limit, in µΩ·cm per at.%, as a mean over directions": {"r²SCAN": 1.2, "PBEsol": 0.998, "RPBE": 0.994, "LAK": 1.14}, "the methods' range, as % of their mean": 19, "that resistivity from the small cell, in r²SCAN": {"relaxed": 1.2, "with the host's atoms left on their sites": 1.24}, "the relaxed defect, in r²SCAN": {"nearest atoms' distances from it, Å (and those of their sites in the perfect crystal)": ["12 Al at 2.92 (2.83)"], "largest move of a host atom, Å": 0.09, "swelling of the crystal at a fixed number of sites, Å³, from the stress": 12.9}, "search": {"starts": 1}}], "series": ["The resistivity of Sb in place of an atom in conductors for wiring", "The resistivity of foreign atoms on the Al site of Al"], "structures, in r²SCAN": {"crystal": {"primitive vectors, Å": [[0.0, 1.9977, 1.9977], [1.9977, 0.0, 1.9977], [1.9977, 1.9977, 0.0]], "atoms, Å": ["Al 0 0 0"], "supercell, in primitive vectors": [[6, 0, 0], [0, 6, 0], [0, 0, 6]]}, "Sb on the Al site": {"place in the crystal, Å": [0.0, 0.0, 0.0], "nearest atoms, from there": ["Sb 0 0 0", "Al 2.063 2.063 0", "Al -2.063 -2.063 0", "Al 2.063 0 2.063", "Al 0 -2.063 2.063", "Al -2.063 0 -2.063", "Al 0 2.063 -2.063", "Al 0 2.063 2.063", "Al -2.063 0 2.063", "Al -2.063 2.063 0", "Al 0 -2.063 -2.063", "Al 2.063 0 -2.063", "Al 2.063 -2.063 0", "Al 0 0 3.985", "Al 0 3.985 0", "Al -3.985 0 0", "Al 3.985 0 0", "Al 0 -3.985 0", "Al 0 0 -3.985"]}}, "run_times": ["r²SCAN relaxation of the perfect crystal in our DFT code (1 atoms): 3 s on 8 vCPUs (AMD EPYC).", "r²SCAN relaxations from several starts, without symmetry, in our DFT code (64 atoms): 65 s on 16 vCPUs (AMD EPYC).", "r²SCAN search for lower electronic states in our DFT code (64 atoms): 35 s on 16 vCPUs (AMD EPYC).", "PBEsol stresses of the perfect crystal, for its volume, in our DFT code (1 atoms): 5 s on 8 vCPUs (AMD EPYC).", "PBEsol search for lower electronic states in our DFT code (64 atoms): 23 s on 16 vCPUs (AMD EPYC).", "RPBE stresses of the perfect crystal, for its volume, in our DFT code (1 atoms): 6 s on 8 vCPUs (AMD EPYC).", "RPBE search for lower electronic states in our DFT code (64 atoms): 28 s on 16 vCPUs (AMD EPYC).", "r²SCAN relaxation in our DFT code (216 atoms): 26 s on 16 vCPUs (AMD EPYC).", "r²SCAN residual resistivity in our DFT code, 3 runs (64 to 216 atoms): 53 to 279 s each on 16 vCPUs (AMD EPYC).", "PBEsol residual resistivity in our DFT code (216 atoms): 106 s on 16 vCPUs (AMD EPYC).", "RPBE residual resistivity in our DFT code (216 atoms): 118 s on 16 vCPUs (AMD EPYC).", "LAK stresses of the perfect crystal, for its volume, in our DFT code (1 atoms): 6 s on 8 vCPUs (AMD EPYC).", "LAK residual resistivity in our DFT code (216 atoms): 166 s on 16 vCPUs (AMD EPYC).", "r²SCAN single point on the perfect supercell in our DFT code, 2 runs (64 to 216 atoms): 6 to 13 s each on 16 vCPUs (AMD EPYC).", "PBEsol single point on the perfect supercell in our DFT code (216 atoms): 13 s on 16 vCPUs (AMD EPYC).", "RPBE single point on the perfect supercell in our DFT code (216 atoms): 14 s on 16 vCPUs (AMD EPYC).", "r²SCAN stresses of the perfect crystal, for its volume, in our DFT code (1 atoms): 4 s on 8 vCPUs (AMD EPYC)."]}